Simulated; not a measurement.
{"formula": "Ba2MnTe3", "space_group": "Pnma", "property": "magnetic ground state among collinear orders", "method": {"name": "r²SCAN+rVV10", "program": "dft", "known_error": "On insulators without a U in our tests, it told rightly whether a magnet has a net moment or is an antiferromagnet in 124 of 135, missed measured ordered moments by 0.4 μB on average, and gave an order to 9 of 22 that really have none. Its competing phases and elements may have used one too. Put on one zero, their energies agreed within 0.13 meV per atom in nine of ten, but about one magnetic run in fifty ended in another state."}, "notes": ["The moments are spins alone, and a site's is that within a sphere whose radius is about 0.4 of its atom's shortest bond.", "The values with spin–orbit coupling rest on a further run, with no atom moved and the spins started along c. All the others leave it out.", "Without a U, the gap in r²SCAN+rVV10 of a compound with moments on an open d shell can be several times too narrow.", "With spin–orbit coupling a gap in r²SCAN+rVV10 is usually too narrow, so it needn't be nearer the real one than the gap without."], "caution": "Some of these results are doubtful; see the notes after them.", "values": {"magnetic_order": "antiferromagnetic", "kind_of_order_is_decided_in_this_method": true, "net_moment_μB_per_formula_unit": 0.0, "site_moments_μB": {"Mn": [4.3, -4.3]}, "with_spin_orbit": {"sizes_of_spin_moments_μB": {"Mn": 4.3}}, "without_it_on_the_same_k_points": {"sizes_of_spin_moments_μB": {"Mn": 4.3}}, "list_of_orders": [{"order": "the ground state's order (spins opposed in all of the Mn–Mn pairs at 4.75 Å, half at 6.21 Å and none at 6.51 Å)", "energy_meV_per_magnetic_atom": -33}, {"order": "spins opposed in all of the Mn–Mn pairs at 4.75 Å, half at 6.21 Å and half at 6.51 Å", "energy_meV_per_magnetic_atom": -32}, {"order": "spins opposed in all of the Mn–Mn pairs at 4.75 Å, half at 6.21 Å and all at 6.51 Å", "energy_meV_per_magnetic_atom": -32}, {"order": "spins opposed in none of the Mn–Mn pairs at 4.75 Å, all at 6.21 Å and all at 6.51 Å", "energy_meV_per_magnetic_atom": -9.9}, {"order": "parallel spins", "energy_meV_per_magnetic_atom": 0}]}, "structure": {"cell": {"a": 9.706, "b": 4.737, "c": 18.956}, "sites": [["Ba", "4c", 0.0805, 0.25, 0.2121], ["Ba", "4c", 0.2481, 0.25, 0.9583], ["Mn", "4c", 0.1309, 0.25, 0.6354], ["Te", "4c", -0.0001, 0.25, 0.3993], ["Te", "4c", 0.186, 0.25, 0.7757], ["Te", "4c", 0.3802, 0.25, 0.5714]], "relaxed_in": "r²SCAN+rVV10", "starting_structure": "a measured one from the Crystallography Open Database"}, "ground_state": {"method": "r²SCAN+rVV10", "program": "dft", "energy_above_hull_meV_per_atom": 0}, "notes_on_the_results": {"notes": ["By their coarse meshes of k-points, the list's energies can be several meV off.", "Spins are opposed in all of the Mn–Mn pairs at 4.74 Å and in half at 6.20 Å. The spins form (010) layers 2.4 Å apart, two up and two down.", "This is the lowest state found from ten collinear starts. The list's distances and energies, per Mn, are from rougher runs with fewer k-points, on the structure relaxed from parallel spins. With the two compared states relaxed and with the full k-points, this state lies 34 meV per Mn below parallel spins. The list leaves out further states, from −6.7 up.", "The ground state's band edges weren't searched for again with spin–orbit coupling, so its gap with that may be too wide."]}}